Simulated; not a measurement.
{"title": "H₂O breaking the last Ge–Ge back bond of (*Ge)GeH₂Cl, on Ge(111), with one H on each top Ge atom", "sort": "cleavage of the last back bond", "process": "chemical etching, by neutral molecules or atoms in a vacuum, with no ions, light or solvent", "equation": "(*Ge)GeH₂Cl + H₂O(g) → *GeH + GeH₂Cl(OH)(g)", "notation": "A star marks an atom that is bound to the rest of the solid, a dot a dangling bond, and (g) one molecule or atom in the gas.", "surface": "Ge(111), with one H on each top Ge atom. In place of one H, a further Ge atom with H, H and Cl was bound to the surface.", "molecules": ["H₂O, water"], "series": [{"series": "A molecule breaks one of a surface atom's bonds (the proton's relay: none; the surface: Ge(111), with one H on each top Ge atom; the site: 1; the bond: to *Ge (a back bond); the atom's end groups: H₂Cl; the atom's bonds to the solid: 1; the added atom: Ge)", "what_changes": "the etchant", "here": "H₂O"}, {"series": "A molecule breaks one of a surface atom's bonds (the etchant: H₂O; the proton's relay: none; the surface: Ge(111), with one H on each top Ge atom; the site: 1; the bond: to *Ge (a back bond); the atom's bonds to the solid: 1; the added atom: Ge)", "what_changes": "the atom's end groups", "here": "H₂Cl"}], "method": {"slab": "The slab was cut from the bulk crystal, with 3 bilayers and an H-capped back. The lowest bilayer and its H are held. For this record DFT relaxed all but the 27 held atoms of the slab's 75 (Ge₅₅H₁₉Cl), in a periodic cell of 12.00 by 12.00 Å at 120° (1.25 nm²) that is 27.5 Å high. The cell's sides and the held atoms' places were set beforehand, with our DFT code, another plane-wave PAW code.", "dft": "Plane-wave PAW DFT in VASP 6.6.1, with a cutoff of 500 eV, a 2×2 mesh of k-points shifted from Γ by 0.5 and 0.5 of a step, Gaussian smearing of 0.01 eV and a dipole correction. Each gas is one molecule in a box, at the same cutoff. The PAW datasets are VASP's Cl_h, Ge_GW, Ge_d, H_GW and O_GW_new, whose projectors are applied in real space on slabs. Of an element's two, the one with the d shell as valence is for its atoms in the bonds that the search named, those that leave, those bound to N, O or F before the step, and a gas's. Structures were converged on r²SCAN+rVV10's own forces, to 0.045 eV/Å unless a doubt says otherwise, by our optimiser, in which a learned potential only chooses the next point. Each energy is then a single point from a fresh start, with its total moment held at a whole number. Where a closed shell on a slab had orbitals that polarise easily, or a narrow gap, a start with opposed moments was tried too, and a triplet if that won, if the gap was narrow or, in r²SCAN+rVV10, if one atom had filled and empty levels close together. A molecule with a small gap was tried at other total moments. Other methods began from r²SCAN+rVV10's moments, and on a slab kept an open shell's total. The lowest state is given, and that search can miss a lower one. The values in HSE06-D3(BJ), rev-vdW-DF2 and RPBE are such single points on r²SCAN+rVV10's structures, and not those methods' own minima or saddles. RPBE has no dispersion term, so can put a state that dispersion binds, as it does a large adsorbed molecule, far too high. Short launches in RPBE start each run, seed its spins, and print the charges of r²SCAN+rVV10's orbitals, which they then hold still. Their energies and forces, of which VASP can warn, aren't used. HSE06's exact exchange is on VASP's coarser grid (PRECFOCK = Fast), which by an estimate puts about 1% of such cases off by 0.02 to 0.05 eV, or over 10% of a small value.", "search": "Paths were searched with the potential PET-MAD (PET-MAD-S 1.6, learned from r²SCAN without spin), with D3(BJ) added. From 1 choice of reacting atoms it relaxed 112 poses with the bonds half made, tried to climb from 18 of them to saddles, and drove the bonds from 10 other starts, and found 5 paths, repeats included. 3 of the lowest paths were then tried in DFT. The record gives one that runs downhill from the gas if there is one, and otherwise the lowest, preferring those without side reactions. Each saddle has a negative curvature in DFT, and was followed down on both sides. A lower path, or another reaction altogether, may exist. Any barrier between the gas and the path's start wasn't searched for in DFT. Beside those counts, a second search from 40 new starts, with another learned potential, offered DFT two further paths. The path that is given came from it. The lowest product was also sought by a second search, from new starts.", "clusters": "A value “on a cluster” is the slab's in HSE06-D3(BJ), plus the named method's less HSE06-D3(BJ)'s on H13ClGe5O, which is cut from each structure around the reacting atoms, with H on its 9 cut bonds. A gas is its own cluster. Those runs are PySCF's, all-electron and scalar-relativistic (X2C), with density fitting and no counterpoise correction. The functionals are in x2c-TZVPPall with added diffuse functions, and the VV10 and rVV10 terms are evaluated on densities that were converged without them. CCSD(T) is on restricted Hartree–Fock orbitals in x2c-TZVPPall, with a frozen core, and without the empty natural orbitals that MP2 and HSE06 hardly fill. MP2 adds those orbitals and the step to x2c-QZVPPall with diffuse functions, without extrapolating. Whatever the cluster leaves out, such as most of a molecule's binding by dispersion, stays the hybrid's. As a test of the cut, the change from r²SCAN+rVV10 to HSE06-D3(BJ) in the barrier differs by 0.02 eV between cluster and slab, or 1% of that value. In six steps of deposition, ωB97M-V's values on a cluster lay a mean 0.07 eV (6%) from its values on the whole slab in our DFT code, mostly binding more, and 0.19 eV (25%) for one adsorption.", "zero_point_terms": "They are harmonic, from the vibrations of 11 atoms at and around the reacting bonds, with all the others held. DFT's are from central differences of 0.03 Å, which soften the turning of an X–H, so that a free H₂'s or HF's reads up to about 200i cm⁻¹. "}, "known_errors": ["Where 17 saddles from the same search were set against experiments, mostly for small molecules on silicon and metals, r²SCAN+rVV10's energy from the gas was off by 0.38 eV on average (70% of their mean size), and too low in 16. Against seven measured activation energies of eliminations from silanes, halodisilanes and germanes in the gas, r²SCAN+rVV10 with zero-point terms was off by 0.18 eV on average (8%), and missed our mark on the changes between like reactions (0.28 eV off, or about 100% of their mean size). On those molecules ωB97M-V (7%) and CCSD(T) (5%) met our marks. The highest step of one atom's removal didn't predict the measured activation energies of eight whole etches of Si and SiO₂, and missed our mark. Three of those, all by halogens or their atoms, had a stage for which no path to a stable product was found, and the other five were off by 0.8 eV on average (about 80%). These checks, and any counts of repeated searches, are from calculations in our DFT code, another code. The quickest 26 of 28 steps that were searched afresh in both codes had the same sort of outcome, though in one a search found only a part of the path. Their r²SCAN+rVV10 barriers and other energies differed by a mean 0.018 eV (under 2%), and by at most 0.05 eV but for two reaction energies (0.13 and 0.28 eV), whose searches probably found different products. The other 2 weren't compared.", "In a random 44 steps with a whole barrier, a harder search from another seed moved that by a mean 0.04 eV (3%), and lowered no highest saddle by over 0.05 eV, but in two it found only a barrier 0.3 or 0.5 eV (5 or 48%) higher. Of eight with a partial or stray path, it lowered one by 1.05 eV (75% of those barriers' mean). Of 11 with no barrier, it gave a saddle in one. ", "Energies are electronic ones, extrapolated to no smearing, with no zero-point, thermal or entropy terms and no spin–orbit coupling. They hold for this slab and coverage, and the slab's size wasn't varied for this case."], "reacting_bonds": {"mechanism_searched": "The reacting Ge atom gains OH, and the Ge atom from which it parts gains H.", "site_and_mechanism": "directly", "bonds_to_form": ["Ge72–O76", "Ge46–H77"], "bonds_to_break": ["O76–H77", "Ge72–Ge46"]}, "outcome": "One saddle was found on the path.", "values": [{"quantity": "barrier", "definition": "The energy of the saddle less that of the path's start.", "eV": {"r²SCAN+rVV10": 1.6, "CCSD(T) on a cluster": 1.85, "HSE06-D3(BJ)": 1.71, "rev-vdW-DF2": 1.51, "RPBE": 1.57, "ωB97M-V on a cluster": 1.76}, "agreement": "The slab's 3 methods with dispersion span 0.20 eV, or 12% of r²SCAN+rVV10's value.", "zero_point_term_to_add_eV": {"r²SCAN+rVV10": -0.01}}, {"quantity": "saddle's energy from the gas", "definition": "The energy of the saddle less that of the reactants apart. It's negative where the saddle lies below the gas's level.", "eV": {"r²SCAN+rVV10": 1.36, "CCSD(T) on a cluster": 1.65, "HSE06-D3(BJ)": 1.49, "rev-vdW-DF2": 1.29, "RPBE": 1.56, "ωB97M-V on a cluster": 1.55}, "agreement": "The slab's 3 methods with dispersion agree on the sign, and span 0.20 eV, or 15% of r²SCAN+rVV10's value. RPBE, without dispersion, has the same sign as r²SCAN+rVV10.", "zero_point_term_to_add_eV": {"r²SCAN+rVV10": 0.04}}, {"quantity": "reverse barrier", "definition": "The energy of the saddle less that of the path's end.", "eV": {"r²SCAN+rVV10": 1.16, "CCSD(T) on a cluster": 1.4, "HSE06-D3(BJ)": 1.15, "rev-vdW-DF2": 1.02, "RPBE": 1.29, "ωB97M-V on a cluster": 1.33}, "agreement": "The slab's 3 methods with dispersion span 0.14 eV, or 12% of r²SCAN+rVV10's value.", "zero_point_term_to_add_eV": {"r²SCAN+rVV10": 0.05}}, {"quantity": "adsorption energy", "definition": "The energy of the path's start less that of the reactants apart. It's negative where the gas binds, before it reacts. Only places near the reacting sites were searched.", "eV": {"r²SCAN+rVV10": -0.24, "CCSD(T) on a cluster": -0.2, "HSE06-D3(BJ)": -0.22, "rev-vdW-DF2": -0.22, "RPBE": 0.0, "ωB97M-V on a cluster": -0.21}, "agreement": "The slab's 3 methods with dispersion agree on the sign, and span 0.02 eV, or 8% of r²SCAN+rVV10's value.", "zero_point_term_to_add_eV": {"r²SCAN+rVV10": 0.05}}, {"quantity": "reaction energy", "definition": "The energy of the products apart less that of the reactants apart. It's negative where the step releases energy. The surface after was relaxed from this path's end, and may not be in its lowest form.", "eV": {"r²SCAN+rVV10": 0.4, "CCSD(T) on a cluster": 0.51, "HSE06-D3(BJ)": 0.63, "rev-vdW-DF2": 0.45, "RPBE": 0.13, "ωB97M-V on a cluster": 0.48}, "agreement": "The slab's 3 methods with dispersion agree on the sign, and span 0.23 eV, or 58% of r²SCAN+rVV10's value. RPBE, without dispersion, has the same sign as r²SCAN+rVV10.", "zero_point_term_to_add_eV": {"r²SCAN+rVV10": -0.02}}, {"quantity": "reaction energy before anything leaves", "definition": "The energy of the path's end less that of the reactants apart.", "eV": {"r²SCAN+rVV10": 0.21, "CCSD(T) on a cluster": 0.25, "HSE06-D3(BJ)": 0.34, "rev-vdW-DF2": 0.26, "RPBE": 0.27, "ωB97M-V on a cluster": 0.22}, "agreement": "The slab's 3 methods with dispersion agree on the sign, and span 0.13 eV, or 62% of r²SCAN+rVV10's value. RPBE, without dispersion, has the same sign as r²SCAN+rVV10.", "zero_point_term_to_add_eV": {"r²SCAN+rVV10": -0.01}}, {"quantity": "desorption energy of what leaves", "definition": "The energy of the products apart less that of the path's end. It includes the surface's relaxation afterwards, and no barrier to it was searched for.", "eV": {"r²SCAN+rVV10": 0.19, "CCSD(T) on a cluster": 0.26, "HSE06-D3(BJ)": 0.29, "rev-vdW-DF2": 0.19, "RPBE": -0.14, "ωB97M-V on a cluster": 0.26}, "agreement": "The slab's 3 methods with dispersion agree on the sign, and span 0.10 eV, or 53% of r²SCAN+rVV10's value. RPBE, without dispersion, has the opposite sign to r²SCAN+rVV10.", "zero_point_term_to_add_eV": {"r²SCAN+rVV10": -0.01}}], "rate_constants": {"about": "log₁₀ of rates in s⁻¹ over one saddle at one site, by harmonic transition-state theory. Each takes its method's energies, and r²SCAN+rVV10's quantum vibrations of the atoms that the zero-point terms cover, with those under 50 cm⁻¹ raised to that. The spread is that of the methods with dispersion. It isn't the whole error, since tunnelling, other paths, anharmonic motion and the other atoms' entropy are left out. None is given where a barrier is too low for the theory, or from a molecule that the method binds by under 3kT. They haven't been checked against measurements, and aren't rates of growth or etching.", "tables": [{"of": "From the gas over the saddle. It's for a free site and an ideal gas at 1 Torr, and holds while adsorbed molecules mostly desorb again. None is given where they would mostly fill the site.", "rates": [{"celsius": 25, "log10_per_second": {"r²SCAN+rVV10": -21.4, "CCSD(T) on a cluster": -26.3, "HSE06-D3(BJ)": -23.5, "rev-vdW-DF2": -20.1, "RPBE": -24.8, "ωB97M-V on a cluster": -24.5}, "spread_in_decades": 6.2}, {"celsius": 250, "log10_per_second": {"r²SCAN+rVV10": -11.4, "CCSD(T) on a cluster": -14.2, "HSE06-D3(BJ)": -12.6, "rev-vdW-DF2": -10.7, "RPBE": -13.3, "ωB97M-V on a cluster": -13.2}, "spread_in_decades": 3.5}, {"celsius": 600, "log10_per_second": {"r²SCAN+rVV10": -6.0, "CCSD(T) on a cluster": -7.7, "HSE06-D3(BJ)": -6.7, "rev-vdW-DF2": -5.6, "RPBE": -7.2, "ωB97M-V on a cluster": -7.1}, "spread_in_decades": 2.1}]}, {"of": "From the path's start over the saddle. The molecule can desorb instead, so this doesn't rank gases by how readily they react.", "rates": [{"celsius": 25, "log10_per_second": {"r²SCAN+rVV10": -15.7, "CCSD(T) on a cluster": -19.9, "HSE06-D3(BJ)": -17.5, "rev-vdW-DF2": -14.1, "RPBE": null, "ωB97M-V on a cluster": -18.4}, "spread_in_decades": 5.8}, {"celsius": 250, "log10_per_second": {"r²SCAN+rVV10": -4.5, "CCSD(T) on a cluster": -6.9, "HSE06-D3(BJ)": -5.5, "rev-vdW-DF2": -3.6, "RPBE": null, "ωB97M-V on a cluster": -6.0}, "spread_in_decades": 3.3}]}, {"of": "Backwards from the path's end over the saddle. The molecule can desorb instead, so this doesn't rank gases by how readily they react.", "rates": [{"celsius": 25, "log10_per_second": {"r²SCAN+rVV10": -8.7, "CCSD(T) on a cluster": -12.9, "HSE06-D3(BJ)": -8.6, "rev-vdW-DF2": -6.5, "RPBE": null, "ωB97M-V on a cluster": -11.7}, "spread_in_decades": 6.4}, {"celsius": 250, "log10_per_second": {"r²SCAN+rVV10": -0.1, "CCSD(T) on a cluster": -2.5, "HSE06-D3(BJ)": 0.0, "rev-vdW-DF2": 1.2, "RPBE": null, "ωB97M-V on a cluster": -1.8}, "spread_in_decades": 3.7}, {"celsius": 600, "log10_per_second": {"r²SCAN+rVV10": null, "CCSD(T) on a cluster": 3.1, "HSE06-D3(BJ)": 4.5, "rev-vdW-DF2": null, "RPBE": null, "ωB97M-V on a cluster": 3.5}}]}]}, "notes": ["A separate search over sites and conformers found no product of this equation alone that lies more than 0.05 eV below this path's."], "states": {"about": "All of these are r²SCAN+rVV10's, unless a key names another method. An atom's number is its place in the cell, and a bonded neighbour is any atom within about 1.3 times the sum of the covalent radii, which at a saddle can be a mere contact. Energies count from the surface before the step, with any arriving gas far away. An imaginary wavenumber is from DFT's curvature along a direction that the optimiser's model gave, so its size is roughly a lower limit. Stiff vibrations are the harmonic ones above 1300 cm⁻¹, of the atoms around the reacting bonds alone. A slab's gap and edges are those of the whole thin slab at its k-points, surface states and underside included, so they aren't the material's own. Those points omit Γ, so they can overstate even the slab's gap, and serve only to compare states. Where a molecule has no bound empty level, its LUMO is a state of its box. The dipole is the whole cell's, and is positive where its positive end is on top. Bader's charges are left out where their basins were doubtful, and on a slab with covalent bonds between like atoms, where their signs can mislead. Hirshfeld's are on another scale, and are usually several times smaller. ", "in_order": [{"state": "the surface before the step", "is": "a minimum", "lengths_Å": {"Ge72–Ge46": 2.42}, "stiff_vibrations_per_cm": [2106, 2128], "bonded_neighbours_Å": {"Ge46": "Ge72 2.42, Ge39 2.44, Ge40 2.44, Ge37 2.44", "Ge72": "H73 1.53, H74 1.53, Cl75 2.18, Ge46 2.42"}, "hirshfeld_charges_e": {"Ge46": 0.0, "Ge72": 0.23}, "gap_eV": {"r²SCAN+rVV10": 1.49, "HSE06-D3(BJ)": 1.82}, "band_edges_from_the_vacuum_eV": {"r²SCAN+rVV10": {"highest_filled": -4.93, "lowest_empty": -3.44}, "HSE06-D3(BJ)": {"highest_filled": -5.11, "lowest_empty": -3.29}}, "dipole_e_Å": -0.17}, {"state": "the arriving gas", "is": "a molecule of H₂O", "lengths_Å": {"O76–H77": 0.96}, "stiff_vibrations_per_cm": [1629, 3778, 3882], "bonded_neighbours_Å": {"O76": "H77 0.96, H78 0.96", "H77": "O76 0.96"}, "hirshfeld_charges_e": {"O76": -0.31, "H77": 0.15}, "homo_lumo_gap_eV": {"r²SCAN+rVV10": 7.19, "HSE06-D3(BJ)": 7.95}}, {"state": "the path's start", "is": "a minimum", "energy_eV": -0.24, "lengths_Å": {"Ge72–O76": 3.81, "Ge46–H77": 5.64, "O76–H77": 0.96, "Ge72–Ge46": 2.42}, "stiff_vibrations_per_cm": [1632, 2108, 2133, 3689, 3847], "bonded_neighbours_Å": {"Ge46": "Ge72 2.42, Ge37 2.44, Ge39 2.44, Ge40 2.45", "Ge72": "H74 1.53, H73 1.53, Cl75 2.20, Ge46 2.42", "O76": "H77 0.96, H78 0.97", "H77": "O76 0.96"}, "hirshfeld_charges_e": {"Ge46": 0.0, "Ge72": 0.24, "O76": -0.29, "H77": 0.15}, "gap_eV": {"r²SCAN+rVV10": 1.49, "HSE06-D3(BJ)": 1.82}, "dipole_e_Å": -0.13}, {"state": "the saddle", "is": "a saddle", "energy_eV": 1.36, "lengths_Å": {"Ge72–O76": 1.96, "Ge46–H77": 2.14, "O76–H77": 1.05, "Ge72–Ge46": 3.11}, "angles_deg": {"H77–O76–Ge72": 93, "Ge46–Ge72–O76": 71, "O76–H77–Ge46": 148, "Ge72–Ge46–H77": 47}, "stiff_vibrations_per_cm": [1383, 2164, 2234, 2266, 3659], "bonded_neighbours_Å": {"Ge46": "Ge37 2.45, Ge39 2.46, Ge40 2.47", "Ge72": "H74 1.51, H73 1.51, O76 1.96, Cl75 2.17", "O76": "H78 0.97, H77 1.05, Ge72 1.96", "H77": "O76 1.05"}, "hirshfeld_charges_e": {"Ge46": -0.09, "Ge72": 0.4, "O76": -0.16, "H77": 0.09}, "gap_eV": {"r²SCAN+rVV10": 1.46, "HSE06-D3(BJ)": 1.79}, "dipole_e_Å": 0.31}, {"state": "the path's end", "is": "a minimum", "energy_eV": 0.21, "lengths_Å": {"Ge72–O76": 1.77, "Ge46–H77": 1.54, "O76–H77": 2.7, "Ge72–Ge46": 4.07}, "stiff_vibrations_per_cm": [2048, 2137, 2190, 3799], "bonded_neighbours_Å": {"Ge46": "H77 1.54, Ge37 2.43, Ge39 2.43, Ge40 2.44", "Ge72": "H74 1.52, H73 1.53, O76 1.77, Cl75 2.16", "O76": "H78 0.96, Ge72 1.77", "H77": "Ge46 1.54"}, "hirshfeld_charges_e": {"Ge46": 0.05, "Ge72": 0.4, "O76": -0.31, "H77": -0.06}, "gap_eV": {"r²SCAN+rVV10": 1.48, "HSE06-D3(BJ)": 1.82}, "dipole_e_Å": -0.21}, {"state": "the surface after the step", "is": "a minimum", "lengths_Å": {"Ge46–H77": 1.54}, "stiff_vibrations_per_cm": [2037], "bonded_neighbours_Å": {"Ge46": "H77 1.54, Ge39 2.44, Ge40 2.44, Ge37 2.44", "H77": "Ge46 1.54"}, "hirshfeld_charges_e": {"Ge46": 0.05, "H77": -0.06}, "gap_eV": {"r²SCAN+rVV10": 1.49, "HSE06-D3(BJ)": 1.82}, "band_edges_from_the_vacuum_eV": {"r²SCAN+rVV10": {"highest_filled": -4.69, "lowest_empty": -3.2}, "HSE06-D3(BJ)": {"highest_filled": -4.87, "lowest_empty": -3.05}}, "dipole_e_Å": 0.0}, {"state": "the leaving gas", "is": "a molecule of GeH₃OCl", "lengths_Å": {"Ge72–O76": 1.77}, "stiff_vibrations_per_cm": [2148, 2200, 3806], "bonded_neighbours_Å": {"Ge72": "H73 1.52, H74 1.52, O76 1.77, Cl75 2.15", "O76": "H78 0.96, Ge72 1.77"}, "hirshfeld_charges_e": {"Ge72": 0.43, "O76": -0.32}, "homo_lumo_gap_eV": {"r²SCAN+rVV10": 6.85, "HSE06-D3(BJ)": 7.65}}]}, "structures": {"about": "Positions in Å of the reacting groups and the atoms that hold them, with the vacuum along +z. The minima and saddles are r²SCAN+rVV10's. The slab is periodic in its plane, so two bonded atoms may be printed a cell apart.", "the path's start": "Ge37 1.98 8.10 14.09; Ge39 3.99 4.61 14.07; Ge40 6.01 8.09 14.04; Ge46 4.00 6.93 14.82; Ge72 4.15 7.02 17.24; H73 5.40 6.34 17.81; H74 3.98 8.42 17.85; Cl75 2.49 5.87 18.09; O76 0.91 8.78 18.16; H77 -0.04 8.75 18.31; H78 1.20 7.87 18.28", "the saddle": "Ge37 2.06 8.06 14.06; Ge39 4.01 4.69 14.06; Ge40 5.95 8.05 14.10; Ge46 3.98 6.92 15.08; Ge72 5.56 6.77 17.75; H73 5.98 5.55 16.96; H74 5.86 8.22 17.48; Cl75 6.10 6.33 19.80; O76 3.64 6.69 18.14; H77 3.37 6.71 17.12; H78 3.36 5.87 18.57", "the path's end": "Ge37 2.00 8.09 14.04; Ge39 4.00 4.61 14.05; Ge40 6.00 8.08 14.10; Ge46 3.98 6.92 14.83; Ge72 5.74 6.97 18.50; H73 5.93 5.59 17.88; H74 6.06 8.15 17.60; Cl75 7.03 7.04 20.23; O76 4.07 7.23 19.04; H77 3.91 6.90 16.37; H78 3.81 6.61 19.73"}, "run_times": ["relaxations with the learned potential PET-MAD and D3(BJ) (75 atoms): 45 s on 8 vCPUs (Intel Xeon).", "search for the step's paths with the learned potential PET-MAD and D3(BJ) (78 atoms): 2,685 s on 16 vCPUs (AMD EPYC).", "starts for a second search with the learned potential PET-MAD and D3(BJ) (78 atoms): 225 s on 8 vCPUs (AMD EPYC).", "searches for saddles and their ends with a learned potential, and not DFT (78 atoms): 103 s on one shared H100.", "single points on a second search's paths with the learned potential PET-MAD and D3(BJ) (78 atoms): 101 s on 4 vCPUs (AMD EPYC).", "search for the lowest product with the learned potential PET-MAD and D3(BJ) (78 atoms): 80 s on 16 vCPUs (Intel Xeon).", "first guesses at the step's saddles with the learned potential PET-MAD and D3(BJ) (78 atoms): 150 s on 16 vCPUs (Intel Xeon).", "relaxations with a learned potential, and not DFT (72 atoms): 14 s on one shared H100.", "checks of the proposed structures with the learned potential PET-MAD and D3(BJ) (78 atoms): 29 s on 8 vCPUs (Intel Xeon).", "single points of a molecule or a capped cluster in HSE06-D3(BJ), ωB97M-V, r²SCAN+rVV10, in a triple-zeta basis, in PySCF, 4 runs (3 to 17 atoms): 12 to 188 s each on 8 vCPUs (AMD EPYC, Intel Xeon).", "CCSD(T) of a molecule or a capped cluster in a triple-zeta basis, with MP2 in a quadruple-zeta one, in PySCF, 2 runs (14 to 17 atoms): 202 to 1,207 s each on 16 vCPUs (AMD EPYC).", "CCSD(T) of a molecule or a capped cluster in a triple-zeta basis, with MP2 in a quadruple-zeta one, in PySCF, 2 runs (3 to 6 atoms): 6 to 28 s each on 8 vCPUs (AMD EPYC, Intel Xeon).", "single points of a molecule or a capped cluster in HSE06-D3(BJ), ωB97M-V, r²SCAN+rVV10, in a triple-zeta basis, in PySCF, 3 runs (20 atoms): 134 to 167 s each on 16 vCPUs (Intel Xeon).", "CCSD(T) of a molecule or a capped cluster in a triple-zeta basis, with MP2 in a quadruple-zeta one, in PySCF, in which at least one calculation stopped for want of memory, 3 runs (20 atoms): 55 to 78 s each on 16 vCPUs (AMD EPYC).", "CCSD(T) of a molecule or a capped cluster in a triple-zeta basis, with MP2 in a quadruple-zeta one, in PySCF, 3 runs (20 atoms): 2,165 to 2,637 s each on 32 vCPUs (AMD EPYC, Intel Xeon)."]}